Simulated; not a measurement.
{"formula": "Ag8GeS6", "space_group": "Pna2_1", "property": "orbital make-up of the electronic states", "method": {"name": "r²SCAN, with Löwdin's projections of the states", "program": "our DFT code", "known_error": "In our tests on 61 crystals, our DFT code and VASP agreed within 0.05 eV on a centre and 1 point on a share nine times in ten, but another choice of orbitals often changes a share by 10 to 60% of itself, and typically moves a centre by 0.1 eV, or by 0.3 for an early metal's d and 0.7 for a metal's p."}, "notes": ["Our DFT code projects the states on free atoms' orbitals, made orthogonal by Löwdin's method, and our own script averages over energy, so counts and shares are approximate.", "A shell's centre is the mean energy of the middle 80% of its filled states, over all its element's atoms, and its marks are the means around their 10% and 90% points. Its count includes its share of the bonds, so a formally empty shell has one too.", "Energies are from the valence-band top, and states are counted down to −12 eV, or −17 for Ge 4s, Ge 4p and S 3p. A shell may have gaps between its marks, so its centre is a mean and needn't be a level. Weight in a distant band can pull a mark far out, and the centre too.", "The shares of the highest filled and the lowest empty state are means over any states that are degenerate with them. Those within 0.3 eV can differ, since a flatter band nearby can outweigh that state.", "The remaining notes are on the crystal's structure and ground state.", "r²SCAN puts Cu's and Ag's filled d levels too high, so such a compound's gap is typically 0.6 to 1.1 eV too narrow, and can close."], "caution": "Some of these results are doubtful; see the notes after them.", "values": {"filled_shells": {"Ag 4d": {"electrons_per_atom": 9.8, "centre_eV": -3.42, "lower_mark_eV": -4.8, "upper_mark_eV": -1.8}, "Ge 4s": {"electrons_per_atom": 1.2, "centre_eV": -10.54, "lower_mark_eV": -14.6, "upper_mark_eV": -6.7}, "Ge 4p": {"electrons_per_atom": 2.2, "centre_eV": null, "lower_mark_eV": null, "upper_mark_eV": -2.3}, "S 3p": {"electrons_per_atom": 4.8, "centre_eV": -3.13, "lower_mark_eV": -5.6, "upper_mark_eV": -0.5}}, "shares_within_0.3_eV_of_the_valence_band_top_percent": {"S 3p": 58, "Ag 4d": 35, "the rest": 6}, "shares_within_0.3_eV_of_the_conduction_band_bottom_percent": {"S 3p": 21, "Ag 4d": 12, "Ge 4s": 3, "the rest": 63}, "shares_of_the_highest_filled_state_percent": {"S 3p": 62, "Ag 4d": 34, "the rest": 4}, "shares_of_the_lowest_empty_state_percent": {"S 3p": 16, "Ag 4d": 13, "Ge 4s": 4, "the rest": 67}}, "structure": {"cell": {"a": 15.187, "b": 7.489, "c": 10.618}, "sites": [["Ag", "4a", 0.0137, 0.0175, 0], ["Ag", "4a", 0.059, 0.2337, 0.2236], ["Ag", "4a", 0.0683, 0.5725, 0.9048], ["Ag", "4a", 0.0911, 0.6064, 0.5825], ["Ag", "4a", 0.1324, 0.2698, 0.7582], ["Ag", "4a", 0.2234, 0.0057, 0.9714], ["Ag", "4a", 0.2305, 0.8765, 0.5755], ["Ag", "4a", 0.2407, 0.6353, 0.7945], ["Ge", "4a", 0.1234, 0.7317, 0.2372], ["S", "4a", 0.004, 0.7274, 0.1164], ["S", "4a", 0.1139, 0.8259, 0.7549], ["S", "4a", 0.1204, 0.2709, -0.0056], ["S", "4a", 0.1217, 0.4942, 0.3631], ["S", "4a", 0.1276, 0.9727, 0.3612], ["S", "4a", 0.2402, 0.7286, 0.1125]], "relaxed_in": "r²SCAN", "starting_structure": "a measured one from the Crystallography Open Database"}, "ground_state": {"method": "r²SCAN", "program": "our DFT code", "energy_above_hull_meV_per_atom": 0, "magnetic_order": "none"}, "notes_on_the_results": {"notes": ["Part of Ge 4p lies far down, among the s bands, which pull its lower mark down to −13.2 eV, and can pull its centre too, which comes out at −6.88 eV, so neither is given as a value.", "The rest of the states lies in shells that aren't named, such as most elements' outer s, or in no orbital, as between the atoms. At the conduction-band bottom it is so large that the named shells are a poor description. Most metals' empty p shells aren't projected on, so their neighbours' counts and shares take in part of that weight."]}, "run_times": {"this_property": ["Our DFT code, r²SCAN single point with density of states (60 atoms, 36 k-points, 192-point k-mesh for the density of states): 21 min on 16 vCPUs (AMD EPYC)."]}}